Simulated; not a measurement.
{"formula": "Cs2Np2O7", "space_group": "C2/m", "property": "altermagnetism and spin splitting", "method": {"name": "r²SCAN+U (U = 1 eV on Np)", "program": "dft", "known_error": "Its classing of a given order agreed with a second analysis for all 137 antiferromagnets in our tests, so it is as sure as the calculated order and structure."}, "notes": ["The values leave out spin–orbit coupling.", "The remaining notes are on the crystal's structure and ground state.", "The moments on neptunium are the spins alone, without the orbital moment, which opposes the spin and is usually as large or larger. The real moments on neptunium, and their order, may be quite different, or they may vanish.", "With spin–orbit coupling a gap in r²SCAN+U is usually too narrow, so it needn't be nearer the real one than the gap without.", "r²SCAN+U can choose the wrong magnetic order, or give one to a crystal that really has none."], "values": {"is_altermagnet": false, "largest_spin_moment_within_a_sphere_μB": 0.86}, "structure": {"cell": {"a": 14.333, "b": 4.38, "c": 7.437, "beta": 113.66}, "sites": [["Cs", "4i", 0.4011, 0, 0.599], ["Np", "4i", 0.149, 0, 0.9914], ["O", "2a", 0, 0, 0], ["O", "4i", 0.0927, 0, 0.7237], ["O", "4i", 0.2036, 0, 0.2588], ["O", "4i", 0.3112, 0, 0.0032]], "relaxed_in": "r²SCAN+U (U = 1 eV on Np)", "starting_structure": "a guess, made by putting other elements into another crystal's structure, and relaxing or resizing it with learned potentials"}, "ground_state": {"method": "r²SCAN+U", "program": "dft", "energy_above_hull_meV_per_atom": 0, "magnetic_order": "antiferromagnetic"}, "notes_on_the_results": {"notes": ["In the calculated order, spins are opposed in all of the Np–Np pairs at 3.59 Å and in all at 4.32 Å. The real crystal's pattern can be another.", "It isn't an altermagnet, since an inversion takes one spin's atoms to the other's, which makes the two spins' bands the same at every k-point. None of the orders that were searched is one."]}}